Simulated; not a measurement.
{"formula": "TiNb5C5", "space_group": "C2/m", "property": "surface energy and work function", "of": {"face": "(0 0 1)", "terminations": ["NbC, with NbC at 0.99 Å and TiC at 1.95 Å beneath it as cut", "Nb, with NbC at 1.01 Å beneath it as cut"]}, "method": {"name": "r²SCAN on a slab", "program": "dft", "known_error": "In our r²SCAN tests, work functions were 0.2 eV too low on average and up to 0.7 (37 faces of 16 crystals), and five elements' mean surface energies within 21% of measurement; compounds' are untested."}, "notes": ["The surface stress is rough: in our test on one face of a metal, it went from 0.8 to 1.9 N/m with the mesh and the thickness.", "The cut breaks 40.7 Nb–Nb (3.06 to 3.20 Å), 18.1 Nb–C (2.20 to 2.22 Å) and 4.5 Ti–Nb (3.13 Å) bonds per nm², for the two new faces together.", "The slab's two sides differ, so its energy and stress are their means, and any pair of numbers is in the order of the terminations.", "The slab is bare and stoichiometric. A learned potential (PET-OMat) chose its cut and starting positions, from which r²SCAN relaxed it, with its middle held. A reconstruction may have been missed, and no other thickness was tried."], "values": {"mean_surface_energy_J_per_m2": 2.68, "work_function_eV": [3.6, 2.99], "mean_tensile_surface_stress_averaged_over_directions_N_per_m": 1.6, "outer_atoms_move_out_from_slab_middle_A": [{"Nb": -0.13, "C": 0.04}, {"Nb": -0.21}]}, "structure": {"cell": {"a": 9.891, "b": 4.473, "c": 6.256, "beta": 108.84}, "sites": [["Ti", "2a", 0, 0, 0], ["Nb", "2c", 0, 0, 0.5], ["Nb", "4i", 0.3269, 0, 0.6708], ["Nb", "4i", 0.3297, 0, 0.1607], ["C", "2b", 0, 0.5, 0], ["C", "4i", 0.164, 0, 0.331], ["C", "4i", 0.1671, 0, 0.8362]], "relaxed_in": "r²SCAN", "starting_structure": "a calculated one from the Alexandria database", "slab": {"atoms": 22, "thickness_A": 11.8, "surface_cell": {"a": 4.47, "b": 5.43, "gamma": 114.3}}}, "ground_state": {"method": "r²SCAN", "program": "dft", "energy_above_hull_meV_per_atom": 31, "magnetic_order": "none"}, "notes_on_the_results": {"notes": ["Another cut of this face gives 2.69 J/m²."]}, "run_times": {"this_property": ["The learned potential PET-OMat, first guess at the structure, which DFT may not use (11 atoms): 10 s on 4 vCPUs (Intel Xeon).", "The learned potential PET-OMat, screening and relaxations of candidate slabs, 3 runs (at most 112 atoms): from 22 s (1 face) to 4.0 min (15 faces) on 16 vCPUs, summing to 5.0 min.", "r²SCAN relaxation in a fixed cell (55 atoms, 24 k-points, cell with vacuum, 6 steps): 5 s on one H100 GPU.", "r²SCAN relaxation in a fixed cell, 3 runs (cell with vacuum): from 33 s (22 atoms, 81 k-points, 5 steps) to 51 s (44 atoms, 35 k-points, 6 steps) on 16 vCPUs (AMD EPYC), summing to 2.2 min.", "r²SCAN single point, 3 runs: from 1.8 min (11 atoms, 1,560 k-points) to 1.9 min (55 atoms, 54 k-points, cell with vacuum) on 4 vCPUs (Intel Xeon 6975P-C), summing to 5.5 min.", "r²SCAN single point, 5 runs: from 21 s (11 atoms, 1,859 k-points) to 63 s (33 atoms, 104 k-points, cell with vacuum) on 16 vCPUs (AMD EPYC), summing to 3.5 min.", "Together these used 3.2 vCPU-hours and 5 s of an H100.", "These runs were for 4 cuts of its faces together."]}}